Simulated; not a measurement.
{"formula": "K2CeAlSi4O12", "space_group": "C2/c", "property": "orbital make-up of the electronic states", "method": {"name": "r²SCAN+U (U = 1 eV on Ce), with Löwdin's projections of the states", "program": "dft", "known_error": "We haven't tested it with a U on an f shell, and without a U another choice of orbitals often changes a share by 10 to 60% of itself, and typically moves a centre by 0.1 eV, or by 0.3 for an early metal's d and 0.7 for a metal's p."}, "notes": ["The DFT code projects the states on free atoms' orbitals, made orthogonal by Löwdin's method, and our own script averages over energy, so counts and shares are approximate.", "A shell's centre is the mean energy of the middle 80% of its filled states, over all its element's atoms, and its marks are the means around their 10% and 90% points. Its count includes its share of the bonds, so a formally empty shell has one too.", "What a shell has below the lowest energy that is counted, as in the 2s bands of N, O and F, is left out, so its count can be short.", "Energies are from the valence-band top, and states are counted down to −12 eV, or −17 for K 3p. A shell may have gaps between its marks, so its centre is a mean and needn't be a level. Weight in a distant band can pull a mark far out, and the centre too.", "The U lowers the filled states of the shell that it acts on and raises the empty ones, so these figures depend on its size.", "The shares of the highest filled and the lowest empty state are means over any states that are degenerate with them. Those within 0.3 eV can differ, since a flatter band nearby can outweigh that state.", "The rest of the states lies in shells that aren't named, such as most elements' outer s, or in no orbital, as between the atoms. Most metals' empty p shells aren't projected on, so their neighbours' counts and shares take in part of that weight.", "The d shell of Ce is wide enough to take in part of the neighbours' states, so its weight in the filled states can be too high.", "These states are calculated without spin–orbit coupling, which would split Ce 4f.", "The remaining notes are on the crystal's structure and ground state.", "In our tests on UO₂, CeO₂ and CeF₃, the gap in r²SCAN+U was about 1 to 3 eV too narrow (against the measured gaps in Chen and Kaltsoyannis, J. Phys. Chem. C 126, 11426, 2022; Lukens et al., Chemical Science, 2023; and Itoh et al., Journal of Luminescence, 2009).", "r²SCAN+U can choose the wrong magnetic order, or give one to a crystal that really has none."], "caution": "The crystal's structure or ground state is in some doubt; see the notes after the results.", "values": {"filled_shells": {"K 3p": {"electrons_per_atom": 6.0, "centre_eV": -14.72, "lower_mark_eV": -15.0, "upper_mark_eV": -14.5}, "Ce 5d": {"electrons_per_atom": 1.1, "centre_eV": -5.46, "lower_mark_eV": -7.4, "upper_mark_eV": -3.9}, "Ce 4f": {"electrons_per_atom": 1.2, "centre_eV": -0.34, "lower_mark_eV": -4.0, "upper_mark_eV": 0.0}, "Al 3p": {"electrons_per_atom": 0.7, "centre_eV": -6.85, "lower_mark_eV": -8.6, "upper_mark_eV": -4.8}, "Si 3p": {"electrons_per_atom": 0.9, "centre_eV": -7.33, "lower_mark_eV": -9.7, "upper_mark_eV": -5.0}, "O 2p": {"electrons_per_atom": 5.1, "centre_eV": -5.56, "lower_mark_eV": -8.9, "upper_mark_eV": -3.7}}, "shares_within_0.3_eV_of_the_valence_band_top_percent": {"Ce 4f": 99, "O 2p": 1}, "shares_within_0.3_eV_of_the_conduction_band_bottom_percent": {"Ce 4f": 93, "O 2p": 2, "Ce 5d": 1, "the rest": 3}, "shares_of_the_highest_filled_state_percent": {"Ce 4f": 99, "O 2p": 1}, "shares_of_the_lowest_empty_state_percent": {"Ce 4f": 97, "Ce 5d": 2, "O 2p": 1, "the rest": 1}, "other_spins_edge_below_the_valence_band_top_eV": 3.06, "other_spins_edge_above_the_conduction_band_bottom_eV": 0.05, "top_and_bottom_have_opposite_spins": false}, "structure": {"cell": {"a": 26.852, "b": 7.381, "c": 14.95, "beta": 123.52}, "sites": [["K", "8f", 0.039, 0.2352, 0.4674], ["K", "8f", 0.1929, 0.0056, 0.9736], ["Ce", "8f", 0.2305, 0.2094, 0.7509], ["Al", "8f", 0.0714, 0.1848, 0.7294], ["Si", "8f", 0.0606, 0.2637, 0.9219], ["Si", "8f", 0.1174, 0.149, 0.1597], ["Si", "8f", 0.1577, 0.4818, 0.2915], ["Si", "8f", 0.162, 0.4655, 0.5025], ["O", "8f", 0.0091, 0.2997, 0.6272], ["O", "8f", 0.0719, 0.1452, 0.8444], ["O", "8f", 0.0749, 0.0198, 0.1763], ["O", "8f", 0.0887, 0.1426, 0.0307], ["O", "8f", 0.0926, 0.4611, 0.948], ["O", "8f", 0.1096, 0.3565, 0.1897], ["O", "8f", 0.1362, 0.3079, 0.7676], ["O", "8f", 0.1654, 0.4, 0.3997], ["O", "8f", 0.168, 0.2862, 0.5685], ["O", "8f", 0.1864, 0.0904, 0.2264], ["O", "8f", 0.2094, 0.3752, 0.0665], ["O", "8f", 0.2216, 0.4847, 0.3056]], "relaxed_in": "r²SCAN+U (U = 1 eV on Ce)", "starting_structure": "a calculated one from the Materials Project"}, "ground_state": {"method": "r²SCAN+U", "program": "dft", "energy_above_hull_meV_per_atom": 0, "magnetic_order": "ferromagnetic", "kind_of_order_is_decided_in_this_method": false}, "notes_on_the_results": {"notes": ["The highest energy at which K 3p holds most of the states is −14.46 eV, and the next band begins 2.95 eV above that.", "The remaining notes are on the crystal's structure and ground state.", "The magnetic order is undecided, since the lowest states are too close to rank with confidence.", "The electrons with a U may settle in several states, and this is the lowest that a search found in this cell."]}, "run_times": {"this_property": ["r²SCAN+U single point with density of states (80 atoms, 4×4×4 k-mesh, 9×9×9 k-mesh for the density of states, spin-polarised): 23 min on 32 vCPUs (AMD EPYC)."]}}